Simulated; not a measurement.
{"series": "Guests making the same hops into vacancies of amorphous Ti₄₂C₁₇N₄₁, in which only the guest changes", "guest": "Au", "host": "amorphous Ti₄₂C₁₇N₄₁", "what": "One Au atom on a site of Ti, hopping into a vacancy of that site's element beside it. A real glass needn't diffuse by vacancies, which can close up, above all when it's warm.", "method": "Plane-wave PAW DFT in our DFT code, in neutral cells at the host's own lattice, with a Gaussian smearing of 0.1 eV and no vibrational terms. r²SCAN relaxed the atoms to about 0.025 eV/Å, and ran climbing-image elastic bands to 0.06, at the one k-point (¼, ¼, ¼) and without the program's default test that a top has only one unstable direction. Its energies are single points with a search for lower electronic states, on a shifted 2×2×2 mesh, with a smooth cutoff centred on 510 eV, and are extrapolated to no smearing. PBEsol and RPBE have the same structures, scaled to the host's volume in that functional, with no relaxation or search of their own, so a very low barrier can come out negative. They start from r²SCAN's state, or for a foreign guest from V to Ni afresh, with a moment on it.", "search": "The learned potential PET-MAD-S 1.6 tried 24 random vacancies, each with up to three of its nearest like atoms. 22 stayed open at both ends of a hop with a barrier, and each took its easiest such hop. r²SCAN ran 12 of them for the host's own atom, and these are among those that it confirmed. So they aren't a fair sample of all its sites, and probably favour that atom over a guest. A guest starts from that atom's band. The potential also relaxed three bowed paths for it, and r²SCAN ran the lowest that went another way, if that was about as low. Other neighbours' hops, and the vacancy's way back round the guest, weren't tried.", "definitions": "The substitution energy is that of exchanging a host atom for the guest, with both elements as reservoirs. It and the binding count from any lower state to which the host relaxed once its atom was put back (host_settled_by_eV). A vacancy's formation energy is against its own element too. The binding is positive where the guest makes the vacancy cheaper to form. The barrier is the path's top over its start. The activation over the host's own atom is the guest's barrier, less that atom's on the same hop and less the binding. An element's reference is its crystal, relaxed in each functional: face-centred cubic Au; hexagonal close-packed Ti. A rate is (kT/h) exp(−barrier/kT), with that prefactor assumed, for a guest that is already at the start. It ignores the hop back, and so is no rate of diffusion. Neighbours lie within 0.45 Å of the sum of the two covalent radii. Charges and volumes are Bader's, and are null where the program warned of unstable basins at or beside the guest, and for Be, whose charges proved erratic. Moments are Hirshfeld's, and in a host that is otherwise no magnet a small one on the cell alone may be an artefact. atoms_near lists those within 3.6 Å of the guest, by their x, y and z from it in Å. band is at the one k-point, and gives each image's distance of the guest from its start in Å, and its energy in eV. Of the other bands, an unfinished one was usually stopped as too high, so its top is no saddle, and one to no well ends under 0.05 eV below its top. band's_warnings are the program's own codes. estimated_change_at_a_relaxed_volume_eV comes from the pressures and the bulk modulus, and isn't included in any value.", "lab_check": "This sort of host hasn't been checked. In metallic glasses, changes between guests in the main method's mean activation over the host's own atom missed those in measured activation energies of diffusion by 105% of their size.", "known_errors": "Sites differ, and one guest's barriers in one host scatter by a median 60% of their mean. A missed path leaves a barrier too high. Twice as many bowed paths from another seed moved 48 barriers by a mean of 0.000 eV (0.0% of their mean size). Going from the one k-point to the mesh moved 1309 barriers of voids and vacancies by a mean of 0.05 eV (5% of their mean size), and a 3×3×3 mesh then moved 16 voids' barriers by a mean of 0.02 eV (1% of their mean size). VASP's r²SCAN, on the same structures, differed from 23 barriers by a mean of 0.005 eV (0.5% of their mean size). The test of a top's order left 13 voids' barriers unchanged, 12 of them in metallic glasses. Three more, in trial cells of nitrides, gave no comparison, as the repeat found a lower start. No larger cell was tried.", "the_host": {"cells": "3 periodic cells with no surface, chosen from four or five for a low energy and no strong Bragg peak, though so small a cell can be partly ordered or demixed. Learned potentials quenched them from the melt (NEP89, under 1 GPa, at about 100 K/ps; PET-MAD-S 1.6 at about 800 K/ps), with springs to keep hot anions from pairing. The learned PET-MAD-S 1.6 annealed each briefly and kept whichever of 380 or more local disturbances, swaps of unlike atoms among them, lowered it, and r²SCAN relaxed it to about zero stress. Such a glass can still settle further, and a deposited film can be more porous, less pure or crystalline.", "atoms_in_a_cell": {"C": 20, "N": 50, "Ti": 50}, "in_r²SCAN_without_spin": {"density_g_cm3": 4.28, "one_cell's_rough_bulk_modulus_GPa": 150, "states_at_the_Fermi_level_per_eV_and_atom": 0.25, "mean_Bader_charges_e": {"C": -0.75, "N": -1.59, "Ti": 1.89}}}, "over_the_hops": {"on_Ti_sites": {"substitution_energy_eV": {"count": 4, "mean": {"r²SCAN": 5.41, "PBEsol": 5.36, "RPBE": 4.95}, "r²SCAN's_range": [4.76, 6.19], "r²SCAN's_standard_error": 0.33, "methods'_agreement_beyond_0.05_eV": {"on_each_member's_sign": {"agree": 4, "disagree": 0}, "on_each_pair's_order": {"agree": 5, "disagree": 0, "too_close_to_tell": 1}}}, "activation_over_the_host's_own_atom_eV": {"count": 2, "mean": {"PBEsol": -1.61, "RPBE": -1.56}, "r²SCAN's_range": [-1.32], "r²SCAN's_standard_error": 0.29, "methods'_agreement_beyond_0.05_eV": {"on_each_member's_sign": {"agree": 2, "disagree": 0}, "on_each_pair's_order": {"agree": 1, "disagree": 0}}}}}, "hops": [{"hop": 1, "cell": 1, "between_sites_of": "Ti", "doubts": ["Some of these results are doubtful; see the notes after them."], "substitution_energy_eV": {"r²SCAN": 5.69, "PBEsol": 5.6, "RPBE": 5.13}, "activation_over_the_host's_own_atom_eV": {"r²SCAN": -1.32, "PBEsol": -1.32, "RPBE": -1.27}, "barrier_of_the_host's_own_atom_eV": {"r²SCAN": 1.7, "PBEsol": 1.65, "RPBE": 1.57}, "vacancy's_formation_energy_with_no_guest_eV": {"r²SCAN": 4.59, "PBEsol": 5.22, "RPBE": 3.99}, "in_r²SCAN": {"with_no_vacancy": {"distance_from_the_site_Å": 0.9, "neighbours": {"C": {"count": 1, "shortest_Å": 2.15, "mean_Å": 2.15}, "N": {"count": 3, "shortest_Å": 2.1, "mean_Å": 2.18}, "Ti": {"count": 6, "shortest_Å": 2.64, "mean_Å": 2.9}}, "charge_e": 0.4, "volume_Å³": 18.5, "moment_μB": 0.0}, "at_the_start": {"neighbours": {"C": {"count": 1, "shortest_Å": 2.03, "mean_Å": 2.03}, "N": {"count": 2, "shortest_Å": 2.15, "mean_Å": 2.18}, "Ti": {"count": 5, "shortest_Å": 2.68, "mean_Å": 2.88}}, "charge_e": 0.32, "volume_Å³": 19.4, "moment_μB": 0.0, "atoms_near": "C 0.94 -1.16 1.38; N -0.59 1.67 1.21; N -1.30 0.98 -1.50; N -0.26 -2.04 -1.68; N 2.51 0.93 -0.06; Ti 0.55 -2.62 0.00; Ti -1.99 2.01 -0.07; Ti -0.30 -0.07 -2.82; Ti 2.86 -0.72 0.49; Ti -0.87 -1.63 2.43; N -2.53 -0.44 1.93; N 1.34 0.77 -2.83; Ti -1.25 1.42 2.98"}, "at_the_top": {"neighbours": {"C": {"count": 1, "shortest_Å": 2.07, "mean_Å": 2.07}, "N": {"count": 2, "shortest_Å": 2.08, "mean_Å": 2.14}, "Ti": {"count": 6, "shortest_Å": 2.67, "mean_Å": 3.05}}, "charge_e": 0.33, "volume_Å³": 20.2, "moment_μB": 0.0}, "moving_most_across_the_top": "the guest", "at_the_end": {"neighbours": {"C": {"count": 1, "shortest_Å": 2.11, "mean_Å": 2.11}, "N": {"count": 2, "shortest_Å": 1.98, "mean_Å": 2.02}, "Ti": {"count": 5, "shortest_Å": 2.64, "mean_Å": 2.94}}, "charge_e": 0.3, "volume_Å³": 20.4, "moment_μB": 0.0}, "jump_Å": 1.41, "neighbours_left_behind": 4, "other_atoms_that_moved_over_1_Å": [], "band": [[0.0, 0.0], [0.2, 0.03], [0.5, 0.19], [0.8, 0.29], [1.1, 0.17], [1.3, 0.03], [1.4, -0.01]], "other_bands'_tops_eV": ["0.29"], "moved_with_spin": false, "rise_in_the_cell's_pressure_from_start_to_top_GPa": -0.26, "estimated_change_at_a_relaxed_volume_eV": {"barrier": 0.04}}, "notes_on_the_results": {"doubts": ["At the end, the guest lies over 1 Å from its place in the hop of the host's own atom."]}}, {"hop": 2, "cell": 2, "between_sites_of": "Ti", "doubts": ["Some of these results are doubtful; see the notes after them."], "substitution_energy_eV": {"r²SCAN": 6.19, "PBEsol": 6.08, "RPBE": 5.69}, "activation_over_the_host's_own_atom_eV": {"RPBE": -1.84}, "barrier_of_the_host's_own_atom_eV": {"PBEsol": 1.84, "RPBE": 1.67}, "vacancy's_formation_energy_with_no_guest_eV": {"r²SCAN": 3.32, "PBEsol": 3.8, "RPBE": 2.87}, "in_r²SCAN": {"with_no_vacancy": {"distance_from_the_site_Å": 0.3, "neighbours": {"C": {"count": 1, "shortest_Å": 2.21, "mean_Å": 2.21}, "N": {"count": 4, "shortest_Å": 2.15, "mean_Å": 2.23}, "Ti": {"count": 7, "shortest_Å": 2.73, "mean_Å": 3.07}}, "charge_e": 0.48, "volume_Å³": 16.3, "moment_μB": 0.0}, "at_the_start": {"neighbours": {"C": {"count": 1, "shortest_Å": 2.14, "mean_Å": 2.14}, "N": {"count": 2, "shortest_Å": 2.08, "mean_Å": 2.28}, "Ti": {"count": 8, "shortest_Å": 2.8, "mean_Å": 3.12}}, "charge_e": 0.33, "volume_Å³": 19.1, "moment_μB": 0.0, "atoms_near": "N 1.52 -1.09 0.90; C -1.64 0.87 -1.06; N -1.90 -0.83 1.35; N 0.76 0.55 -2.39; N 0.62 2.61 -0.48; N -1.35 -1.88 -1.54; Ti 0.00 -1.85 2.11; Ti 2.06 1.63 -1.39; Ti 2.37 0.42 1.75; Ti -0.89 0.13 -3.00; Ti 2.67 -1.51 -0.69; Ti -3.11 0.48 0.79; C -2.36 1.92 -1.20; Ti -2.48 -2.22 0.10; Ti -1.07 3.16 0.14; N 1.44 -2.48 -1.84; N -0.03 -0.60 3.46; N 1.48 1.87 2.65; N -2.37 2.19 1.54"}, "at_the_top": {"neighbours": {"C": {"count": 1, "shortest_Å": 2.32, "mean_Å": 2.32}, "N": {"count": 3, "shortest_Å": 2.22, "mean_Å": 2.29}, "Ti": {"count": 8, "shortest_Å": 2.86, "mean_Å": 3.1}}, "charge_e": 0.4, "volume_Å³": 18.4, "moment_μB": 0.0, "cell's_moment_μB": 0.8}, "moving_most_across_the_top": "N, 2.4 Å from the guest", "at_the_end": {"neighbours": {"N": {"count": 2, "shortest_Å": 2.14, "mean_Å": 2.15}, "Ti": {"count": 6, "shortest_Å": 2.8, "mean_Å": 2.95}}, "charge_e": 0.28, "volume_Å³": 18.8, "moment_μB": 0.0}, "jump_Å": 1.81, "neighbours_left_behind": 6, "other_atoms_that_moved_over_1_Å": [], "band": [[0.0, 0.0], [0.2, 0.05], [0.3, 0.1], [0.4, 0.02], [0.5, -0.13], [0.7, -0.3], [0.7, -0.47], [0.7, -0.51], [1.1, -0.28], [1.5, -0.05], [1.8, -0.13]], "band's_warnings": ["neb_end_point"], "moved_with_spin": false, "rise_in_the_cell's_pressure_from_start_to_top_GPa": -0.4, "estimated_change_at_a_relaxed_volume_eV": {"barrier": 0.03}}, "notes_on_the_results": {"doubts": ["Between its ends the band dips 0.4 eV below both, so the barrier isn't that of leaving the lowest state on the way.", "At the end, a host atom lies over 1 Å from its place in the hop of the host's own atom."]}}, {"hop": 3, "cell": 2, "between_sites_of": "Ti", "no_barrier": "From both sites the guest relaxed to within 1 Å of one place, so it makes no hop between them.", "no_binding": "The guest's places with and without the vacancy are 1.2 Å apart, so the difference between two sites might count as binding.", "doubts": ["At the start, the guest lies over 1 Å from its place in the hop of the host's own atom."], "substitution_energy_eV": {"r²SCAN": 4.76, "PBEsol": 4.91, "RPBE": 4.36}, "barrier_of_the_host's_own_atom_eV": {"r²SCAN": 0.81, "PBEsol": 0.87, "RPBE": 0.83}, "vacancy's_formation_energy_with_no_guest_eV": {"r²SCAN": 4.2, "PBEsol": 4.57, "RPBE": 3.5}, "in_r²SCAN": {"with_no_vacancy": {"distance_from_the_site_Å": 0.8, "neighbours": {"C": {"count": 1, "shortest_Å": 2.12, "mean_Å": 2.12}, "N": {"count": 1, "shortest_Å": 2.15, "mean_Å": 2.15}, "Ti": {"count": 8, "shortest_Å": 2.61, "mean_Å": 2.91}}, "charge_e": -0.13, "volume_Å³": 18.4, "moment_μB": 0.0}, "at_the_start": {"neighbours": {"C": {"count": 1, "shortest_Å": 2.12, "mean_Å": 2.12}, "N": {"count": 1, "shortest_Å": 2.12, "mean_Å": 2.12}, "Ti": {"count": 7, "shortest_Å": 2.67, "mean_Å": 3.0}}, "charge_e": -0.11, "volume_Å³": 21.2, "moment_μB": 0.0, "atoms_near": "C 0.80 -1.60 -1.13; N -0.15 1.11 1.80; N -2.57 0.72 -0.14; Ti 0.63 -0.20 -2.59; N 1.48 -2.32 -0.34; N -0.12 -1.97 2.08; Ti 1.69 1.78 1.53; Ti -1.73 2.05 1.16; Ti -1.14 -0.36 2.73; Ti 0.65 2.53 -1.59; N 2.98 0.66 0.51; Ti -2.30 0.31 -2.06; N -0.58 1.58 -2.74; N 2.06 1.20 -2.28; Ti -0.34 -3.31 0.54; N -2.20 -2.60 1.10"}}}, {"hop": 4, "cell": 3, "between_sites_of": "Ti", "no_barrier": "From both sites the guest relaxed to within 1 Å of one place, so it makes no hop between them.", "left_the_site": "With no vacancy beside it, the guest slid 1.1 Å off the site.", "no_binding": "The guest's places with and without the vacancy are 3.1 Å apart, so the difference between two sites would count as binding.", "doubts": ["At the start, the guest lies over 1 Å from its place in the hop of the host's own atom."], "substitution_energy_eV": {"r²SCAN": 4.99, "PBEsol": 4.87, "RPBE": 4.61}, "barrier_of_the_host's_own_atom_eV": {"r²SCAN": 1.29, "PBEsol": 1.15, "RPBE": 1.25}, "vacancy's_formation_energy_with_no_guest_eV": {"r²SCAN": 3.02, "PBEsol": 3.43, "RPBE": 2.49}, "in_r²SCAN": {"with_no_vacancy": {"distance_from_the_site_Å": 1.1, "neighbours": {"C": {"count": 2, "shortest_Å": 1.97, "mean_Å": 2.06}, "N": {"count": 1, "shortest_Å": 2.06, "mean_Å": 2.06}, "Ti": {"count": 5, "shortest_Å": 2.72, "mean_Å": 2.85}}, "charge_e": 0.15, "volume_Å³": 18.1, "moment_μB": 0.0, "cell's_moment_μB": 0.5}, "at_the_start": {"neighbours": {"C": {"count": 1, "shortest_Å": 2.17, "mean_Å": 2.17}, "N": {"count": 2, "shortest_Å": 2.0, "mean_Å": 2.24}, "Ti": {"count": 7, "shortest_Å": 2.79, "mean_Å": 3.08}}, "charge_e": 0.24, "volume_Å³": 19.8, "moment_μB": 0.0, "atoms_near": "N 0.41 1.65 1.05; C -1.49 -1.57 0.15; N 1.48 -1.98 -0.19; N -0.19 -0.88 -2.50; Ti -2.06 -0.84 -1.69; N 1.55 1.57 -1.79; N 1.12 -0.97 2.49; Ti -1.45 2.16 1.34; Ti 0.17 -2.64 -1.32; C -1.66 -1.96 1.48; Ti 0.20 -2.65 1.53; N -2.49 0.64 1.71; Ti 1.14 2.88 -0.30; Ti 2.68 -1.49 1.26; Ti 1.78 -0.06 -2.87; N -2.45 1.07 -2.17; C 0.45 -0.50 3.44; C -3.19 1.21 -1.05"}}}], "run_times": ["r²SCAN relaxations and elastic bands in our DFT code, for a hop into a vacancy, 4 runs (119 atoms): 29 to 48 s each on one H200.", "searches for lower electronic states, and single points in r²SCAN, PBEsol and RPBE, in our DFT code, 7 runs (119 to 120 atoms): 31 to 98 s each on one H200.", "a search for paths on the learned potential PET-MAD-S 1.6, 4 runs (119 atoms): 54 to 614 s each on 4 vCPUs (AMD EPYC).", "r²SCAN relaxations and elastic bands in our DFT code, for a hop into a vacancy, 4 runs (119 atoms): 162 to 1,974 s each on 16 vCPUs (AMD EPYC, Intel Xeon).", "searches for lower electronic states, and single points in r²SCAN, PBEsol and RPBE, in our DFT code, 8 runs (119 to 120 atoms): 920 to 2,335 s each on 16 vCPUs (AMD EPYC, Intel Xeon, Intel Xeon 6975P-C).", "r²SCAN relaxations in our DFT code, of a guest on the host's site, 4 runs (120 atoms): 194 to 316 s each on 8 vCPUs (AMD EPYC, Intel Xeon).", "r²SCAN relaxation of an element's crystal in our DFT code, 2 runs (1 to 2 atoms): 7 to 12 s each on 8 vCPUs (AMD EPYC).", "PBEsol relaxation of an element's crystal in our DFT code, 2 runs (1 to 2 atoms): 7 to 8 s each on 8 vCPUs (AMD EPYC).", "RPBE relaxation of an element's crystal in our DFT code, 2 runs (1 to 2 atoms): 7 to 8 s each on 8 vCPUs (AMD EPYC)."]}